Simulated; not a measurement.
{"formula": "Sc4Zr", "space_group": "Cmmm", "property": "magnetic ground state among collinear orders", "method": {"name": "r²SCAN", "program": "dft", "known_error": "On metals with no moment on V to Ni or in an f shell in our tests, it told rightly whether a magnet has a net moment or is an antiferromagnet in 4 of 7, gave moments to 7 of 18 that have no magnetic order, and made weak magnets' moments several times too large. Its competing phases and elements may have used any of our builds. Put on one zero, their energies agreed within 0.13 meV per atom in nine of ten, but about one magnetic run in fifty ended in another state."}, "notes": ["The moments are spins alone, and a site's is that within a sphere whose radius is about 0.4 of its atom's shortest bond.", "A label such as Sc1 counts that element's sites, in the structure's order.", "r²SCAN can give a metal moments that are too large, or that the real one lacks, and can choose the wrong order."], "caution": "Some of these results are doubtful; see the notes after them.", "structure": {"cell": {"a": 4.99, "b": 15.282, "c": 3.203}, "sites": [["Sc", "4i", 0, 0.1993, 0], ["Sc", "4j", 0, 0.395, 0.5], ["Zr", "2a", 0, 0, 0]], "relaxed_in": "r²SCAN", "starting_structure": "a calculated one from the Alexandria database"}, "values": {"magnetic_order": "antiferromagnetic", "kind_of_order_is_decided_in_this_method": true, "net_moment_μB_per_formula_unit": 0.0, "site_moments_μB": {"Sc1": [0.17, -0.17], "Zr": [0.69, -0.69]}, "list_of_orders": [{"order": "the ground state's order (spins opposed in all of the Zr–Zr pairs at 3.21 Å and all at 4.93 Å)", "energy_meV_per_magnetic_atom": -34}, {"order": "spins opposed in half of the Zr–Zr pairs at 3.21 Å and none at 4.93 Å (0.3 μB on Zr)", "energy_meV_per_magnetic_atom": -3.3}, {"order": "parallel spins (0.3 μB on Zr)", "energy_meV_per_magnetic_atom": 0}, {"order": "another order (0.2 μB on Zr)", "energy_meV_per_magnetic_atom": 3.0}]}, "ground_state": {"method": "r²SCAN", "program": "dft", "energy_above_hull_meV_per_atom": 77}, "notes_on_the_results": {"notes": ["By their coarse meshes of k-points, the list's energies can be several meV off.", "Spins are opposed in all of the Zr–Zr pairs at 3.20 Å. The spins form alternating (111) layers, 2.7 Å apart.", "This is the lowest state found from nine collinear starts. The list's distances and energies, per Zr, are from rougher runs with fewer k-points, on the structure relaxed from parallel spins. With the two compared states relaxed and with the full k-points, this state lies 46 meV per Zr below parallel spins. The list leaves out further states, from +3.6 up.", "In its magnetic order, a distortion shifts atoms by up to 0.01 Å, which is averaged out in the structure that is given."]}}